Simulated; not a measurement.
{"material": "amorphous Si₀.₆Ti₀.₄O₁.₂₂N₀.₅₂ on GaN", "family": "amorphous insulators on GaN and silicon carbide", "design": {"channel": "GaN", "host": "Si", "guest": "Ti", "share": 0.4, "nitrogen": 0.3}, "what": "one cell of amorphous Si₀.₆Ti₀.₄O₁.₂₂N₀.₅₂", "formula": "Ti17N22O51Si25", "method": "Quenched from the melt with the learned potential PET-MAD, which also gave the vibrations, and relaxed with its cell in r²SCAN (our DFT code). The gap with vibrations is from one snapshot, so its difference from the gap at rest is noisy. A gap is at Γ. It passes over one filled level for every 20 anions, and up to as many empty ones that are spread over fewer than ten atoms. The optical permittivity is from r²SCAN in VASP.", "check_against_measurements": {"summary": "Barriers for holes were compared with 18 photoemission values from three groups, mostly of simple oxides on GaN. A change of insulator within one group's values was 0.63 eV off, against 1.03 eV for predicting no change, but among the metal oxides alone it was hardly better than predicting no change. Barriers for electrons failed the same check (1.6 eV off, no better than no change), and oxynitrides, the interface's own dipole and the other properties are unchecked.", "properties": {"barrier for holes": {"bar": "missed, with an error in a change of 0.63 eV, where 0.5 was allowed and predicting no change gives 1.03", "least_change_taken_as_resolved": "0.65 eV"}}, "failed": {"barrier for electrons": "an error in a change of 1.63 eV, against a bar of 0.50 and 1.60 for predicting no change"}}, "known_limit": "Against 12 measured cases on GaN and SiC, ten of this method's conduction edges were within about 0.8 eV, as often high as low. MgO's was about 3 eV too low, and that of an oxide of Al and Ti 1.5 eV too high. So a change in the barrier for electrons between insulators was no better than predicting none.", "caveats": ["By our own rule, a cell is partly crystallised if its cations' strongest Bragg peak is over half a perfect crystal's. Glassy ones have 0.15 to 0.4 of it, and some lie between.", "The hybrid's gaps of these glasses can miss those of real films by about 2 eV either way. Silica's is 9.9 eV against a measured 8.9 (Afanas'ev and Stesmans, 2000), and MgO's barriers on GaN are 2.3 eV for holes and 0.1 for electrons, against a measured 1.2 and 2.8 (Supardan and colleagues, 2019)."], "quench_ps": 14.7, "partly_crystallised": false, "density_g_cm3": 2.745, "optical_permittivity_zz": 3.531, "gap_ev": {"r2scan": 2.863, "hse06": 3.528, "dielectric_dependent_pbe0": 4.568, "dielectric_dependent_pbe0_with_vibrations": 4.387}, "cations": {"Si": {"anions_around": 4.0, "median_bond_angstrom": 1.638}, "Ti": {"anions_around": 4.882, "median_bond_angstrom": 1.941}}, "largest_force_left_ev_angstrom": 0.034, "structure_from_learned_potential": {"lattice_angstrom": [[11.751, 0.0, 0.0], [0.0, 11.751, 0.0], [0.0, 0.0, 11.751]], "sites_fractional": [["Si", 0.557, 0.6016, 0.0627], ["O", 0.42, 0.9109, 0.4866], ["O", 0.7276, 0.0558, 0.5596], ["O", 0.759, 0.2691, 0.9154], ["N", 0.4346, 0.6049, 0.8133], ["O", 0.0982, 0.9161, 0.5228], ["Si", 0.9683, 0.4126, 0.4722], ["Si", 0.6262, 0.259, 0.877], ["N", 0.3433, 0.4, 0.8135], ["Ti", 0.8311, 0.8794, 0.0665], ["N", 0.8208, 0.7711, 0.1906], ["O", 0.2362, 0.2686, 0.4098], ["Ti", 0.4814, 0.8992, 0.7829], ["Ti", 0.2242, 0.8947, 0.7755], ["O", 0.5681, 0.816, 0.2355], ["O", 0.691, 0.5189, 0.6086], ["O", 0.9976, 0.39, 0.1001], ["Ti", 0.146, 0.8702, 0.0069], ["O", 0.2451, 0.2988, 0.639], ["O", 0.3165, 0.9834, 0.6787], ["Si", 0.4885, 0.7933, 0.5109], ["Si", 0.7127, 0.5264, 0.2669], ["N", 0.6922, 0.662, 0.7659], ["O", 0.3146, 0.4692, 0.354], ["Si", 0.9805, 0.5225, 0.8209], ["Si", 0.9652, 0.7513, 0.1861], ["O", 0.1076, 0.1895, 0.0988], ["N", 0.3364, 0.7933, 0.8285], ["O", 0.9755, 0.5941, 0.9404], ["N", 0.7672, 0.164, 0.3415], ["O", 0.5318, 0.9847, 0.6635], ["N", 0.5879, 0.4002, 0.843], ["O", 0.3423, 0.8027, 0.2332], ["O", 0.5763, 0.17, 0.9708], ["Si", 0.0594, 0.037, 0.4708], ["Ti", 0.7061, 0.5038, 0.7588], ["O", 0.2073, 0.7662, 0.3962], ["N", 0.4388, 0.3985, 0.5691], ["O", 0.2413, 0.5622, 0.9388], ["Si", 0.3205, 0.3339, 0.3224], ["Si", 0.2396, 0.2399, 0.0819], ["O", 0.9381, 0.5155, 0.5556], ["Ti", 0.9873, 0.5032, 0.2072], ["N", 0.0664, 0.6481, 0.2076], ["N", 0.2901, 0.5437, 0.6216], ["N", 0.7617, 0.9428, 0.3466], ["Ti", 0.3565, 0.6802, 0.6959], ["Si", 0.7406, 0.2952, 0.4001], ["O", 0.1322, 0.1272, 0.5437], ["O", 0.847, 0.2305, 0.7148], ["Si", 0.454, 0.8299, 0.1581], ["Si", 0.6884, 0.7489, 0.8814], ["Ti", 0.4935, 0.2672, 0.4939], ["Ti", 0.7023, 0.7938, 0.3132], ["O", 0.9796, 0.6367, 0.7363], ["Si", 0.4643, 0.4704, 0.8637], ["N", 0.8343, 0.7254, 0.5769], ["O", 0.6216, 0.7908, 0.4795], ["Ti", 0.6961, 0.68, 0.594], ["Si", 0.0401, 0.978, 0.228], ["Si", 0.15, 0.7894, 0.5204], ["O", 0.6948, 0.3984, 0.3184], ["Si", 0.2178, 0.4353, 0.8855], ["O", 0.1569, 0.9357, 0.1583], ["O", 0.4621, 0.708, 0.0759], ["O", 0.7073, 0.6322, 0.3542], ["O", 0.1012, 0.4532, 0.8099], ["N", 0.4454, 0.948, 0.0744], ["O", 0.4502, 0.2908, 0.3468], ["N", 0.5989, 0.8662, 0.8799], ["N", 0.9922, 0.8095, 0.0492], ["O", 0.6169, 0.1913, 0.7541], ["N", 0.1904, 0.3345, 0.9819], ["N", 0.8622, 0.4431, 0.8021], ["O", 0.4205, 0.1357, 0.537], ["O", 0.0556, 0.6935, 0.5293], ["Ti", 0.7162, 0.1877, 0.6385], ["N", 0.2296, 0.9771, 0.921], ["O", 0.654, 0.6567, 0.9846], ["Ti", 0.3766, 0.5275, 0.4863], ["Ti", 0.5817, 0.0069, 0.9886], ["O", 0.0891, 0.8301, 0.8456], ["O", 0.2866, 0.3052, 0.1931], ["O", 0.9252, 0.0522, 0.484], ["Ti", 0.7755, 0.0496, 0.221], ["O", 0.8364, 0.5267, 0.2041], ["O", 0.0617, 0.3372, 0.5345], ["O", 0.9764, 0.2627, 0.9102], ["O", 0.2376, 0.7574, 0.0456], ["O", 0.4284, 0.6754, 0.47], ["N", 0.9187, 0.0102, 0.1597], ["O", 0.2294, 0.7799, 0.6341], ["O", 0.6091, 0.5454, 0.1742], ["Si", 0.3517, 0.0222, 0.9843], ["Si", 0.0532, 0.2943, 0.0196], ["O", 0.0245, 0.8442, 0.2801], ["N", 0.7009, 0.982, 0.0903], ["Ti", 0.189, 0.773, 0.245], ["N", 0.651, 0.2723, 0.5138], ["Si", 0.866, 0.3006, 0.8341], ["O", 0.0145, 0.4493, 0.3475], ["Si", 0.948, 0.6455, 0.5973], ["Si", 0.4188, 0.0099, 0.5873], ["Ti", 0.962, 0.7449, 0.9003], ["Si", 0.1712, 0.2578, 0.5304], ["N", 0.818, 0.8067, 0.9136], ["O", 0.4859, 0.7702, 0.6517], ["O", 0.4657, 0.5123, 0.0026], ["O", 0.0867, 0.0508, 0.3352], ["Si", 0.7939, 0.0508, 0.4388], ["O", 0.3295, 0.1454, 0.0427], ["O", 0.4413, 0.0259, 0.8759], ["Ti", 0.3481, 0.6719, 0.9449], ["Si", 0.3286, 0.4059, 0.6665], ["O", 0.8577, 0.3358, 0.4581]]}, "structure_after_r2scan": {"lattice_angstrom": [[12.024, 0.001, -0.13], [0.001, 11.58, 0.197], [-0.13, 0.197, 11.476]], "sites_fractional": [["Si", 0.5582, 0.6008, 0.062], ["O", 0.4264, 0.9184, 0.4773], ["O", 0.7324, 0.0438, 0.5653], ["O", 0.7564, 0.2699, 0.9203], ["N", 0.4318, 0.6072, 0.8169], ["O", 0.0956, 0.9135, 0.5285], ["Si", 0.9669, 0.407, 0.4748], ["Si", 0.6254, 0.2608, 0.8809], ["N", 0.3424, 0.3982, 0.8213], ["Ti", 0.8307, 0.8846, 0.0582], ["N", 0.8237, 0.7709, 0.1864], ["O", 0.2346, 0.2726, 0.412], ["Ti", 0.48, 0.9057, 0.7809], ["Ti", 0.2253, 0.8978, 0.7694], ["O", 0.571, 0.8099, 0.2356], ["O", 0.6985, 0.5126, 0.6103], ["O", 0.9974, 0.3836, 0.0979], ["Ti", 0.1444, 0.8734, 0.0019], ["O", 0.2495, 0.292, 0.6447], ["O", 0.319, 0.9849, 0.6688], ["Si", 0.4909, 0.7992, 0.5134], ["Si", 0.721, 0.5276, 0.2681], ["N", 0.6927, 0.6669, 0.7558], ["O", 0.3007, 0.4796, 0.3507], ["Si", 0.9802, 0.5237, 0.8224], ["Si", 0.9658, 0.7526, 0.1852], ["O", 0.1094, 0.1801, 0.1047], ["N", 0.3367, 0.7961, 0.8268], ["O", 0.9774, 0.5976, 0.9421], ["N", 0.7686, 0.1595, 0.3433], ["O", 0.5294, 0.9988, 0.6604], ["N", 0.5854, 0.4029, 0.8433], ["O", 0.3458, 0.7917, 0.2362], ["O", 0.5762, 0.1707, 0.979], ["Si", 0.0569, 0.0371, 0.4735], ["Ti", 0.7074, 0.5053, 0.7637], ["O", 0.2095, 0.772, 0.396], ["N", 0.4374, 0.4, 0.5737], ["O", 0.243, 0.5598, 0.9452], ["Si", 0.3142, 0.3431, 0.3228], ["Si", 0.237, 0.2347, 0.0846], ["O", 0.9305, 0.5149, 0.5478], ["Ti", 0.985, 0.5011, 0.2008], ["N", 0.064, 0.6466, 0.2059], ["N", 0.288, 0.5409, 0.6219], ["N", 0.7688, 0.9376, 0.3476], ["Ti", 0.3582, 0.6826, 0.6886], ["Si", 0.7461, 0.2893, 0.4051], ["O", 0.1287, 0.1277, 0.5471], ["O", 0.8405, 0.2264, 0.7195], ["Si", 0.4547, 0.8233, 0.162], ["Si", 0.6881, 0.752, 0.875], ["Ti", 0.4969, 0.2757, 0.4922], ["Ti", 0.7106, 0.7922, 0.3062], ["O", 0.9749, 0.6386, 0.7314], ["Si", 0.463, 0.4691, 0.8685], ["N", 0.8379, 0.7302, 0.5612], ["O", 0.6182, 0.7876, 0.4786], ["Ti", 0.7056, 0.6757, 0.5791], ["Si", 0.0401, 0.9792, 0.2257], ["Si", 0.148, 0.7867, 0.5183], ["O", 0.7042, 0.3977, 0.3217], ["Si", 0.2164, 0.4357, 0.8867], ["O", 0.1557, 0.9358, 0.1587], ["O", 0.4633, 0.706, 0.0739], ["O", 0.7188, 0.6303, 0.3611], ["O", 0.1001, 0.4583, 0.8097], ["N", 0.4453, 0.9459, 0.077], ["O", 0.4462, 0.3131, 0.346], ["N", 0.5989, 0.8706, 0.8797], ["N", 0.9911, 0.8159, 0.0447], ["O", 0.616, 0.1901, 0.7589], ["N", 0.1838, 0.3276, 0.9795], ["N", 0.8637, 0.4433, 0.8072], ["O", 0.4161, 0.145, 0.5236], ["O", 0.0576, 0.6871, 0.523], ["Ti", 0.7136, 0.1764, 0.6443], ["N", 0.2327, 0.9799, 0.9158], ["O", 0.6513, 0.6539, 0.9779], ["Ti", 0.3693, 0.5293, 0.4868], ["Ti", 0.5779, 0.0062, 0.9918], ["O", 0.0901, 0.8348, 0.8397], ["O", 0.2824, 0.3068, 0.193], ["O", 0.9266, 0.0499, 0.4898], ["Ti", 0.7793, 0.0502, 0.2184], ["O", 0.8372, 0.529, 0.198], ["O", 0.0677, 0.3438, 0.543], ["O", 0.9713, 0.2504, 0.9138], ["O", 0.2329, 0.7587, 0.0495], ["O", 0.4239, 0.6789, 0.4894], ["N", 0.9179, 0.012, 0.1556], ["O", 0.2272, 0.7758, 0.6352], ["O", 0.6137, 0.5505, 0.1798], ["Si", 0.3525, 0.023, 0.9842], ["Si", 0.0521, 0.2863, 0.0208], ["O", 0.0237, 0.8432, 0.2803], ["N", 0.7031, 0.9792, 0.0899], ["Ti", 0.1916, 0.7713, 0.239], ["N", 0.6526, 0.2673, 0.5155], ["Si", 0.8624, 0.2978, 0.8385], ["O", 0.0082, 0.4403, 0.3445], ["Si", 0.9474, 0.6457, 0.5881], ["Si", 0.4186, 0.0171, 0.5781], ["Ti", 0.9613, 0.7504, 0.8955], ["Si", 0.1716, 0.2589, 0.5345], ["N", 0.8169, 0.8084, 0.9068], ["O", 0.4828, 0.7837, 0.6575], ["O", 0.4702, 0.5052, 0.0097], ["O", 0.0824, 0.0528, 0.3353], ["Si", 0.7979, 0.0435, 0.4439], ["O", 0.3283, 0.1433, 0.048], ["O", 0.4406, 0.0316, 0.8755], ["Ti", 0.347, 0.6723, 0.9449], ["Si", 0.3295, 0.4014, 0.6713], ["O", 0.8631, 0.3209, 0.4682]]}, "run_times": ["r²SCAN and HSE06 on the channel's crystal in our DFT code (4 atoms): 11 s on 16 vCPUs (Intel Xeon).", "melt, quench and vibrations of the glass with PET-MAD, 6 runs (115 atoms): 2,251 to 2,947 s each on 4 vCPUs (AMD EPYC).", "r²SCAN relaxation of the glass in our DFT code, 6 runs (115 atoms): 205 to 795 s each on 16 vCPUs (AMD EPYC, Intel Xeon).", "levels of the glass in our DFT code, once with HSE06 and twice with dielectric-dependent PBE0, 6 runs (115 atoms): 289 to 1,061 s each on 16 vCPUs (AMD EPYC, Intel Xeon).", "melt and quench of the insulator on the channel with PET-MAD, 10 runs (299 atoms): 1,010 to 1,672 s each on 16 vCPUs (AMD EPYC, Intel Xeon).", "r²SCAN relaxation of the stack in our DFT code, 10 runs (389 atoms): 369 to 965 s each on 16 vCPUs (AMD EPYC, Intel Xeon)."]}